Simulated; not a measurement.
{"formula": "NaNO2", "space_group": "Imm2", "property": "the elastic constants, and the bulk, shear and Young's moduli", "method": {"name": "small strains, starting from the crystal as relaxed in revPBE+D3", "program": "our DFT code", "run_in": "revPBE+D3", "as_run": ["Our DFT code strained the relaxed crystal, in revPBE+D3."], "by_quantity": ["bulk modulus: revPBE+D3, Hill's mean"], "in_general": "The cell is strained slightly along each independent direction, its atoms are relaxed, and the elastic constants are read from the stresses, in the ground state's own method and magnetic order. The moduli are Hill's means for a dense polycrystal at 0 K. They say how a perfect crystal gives at first, and nothing of when it yields or breaks. Our DFT code, VASP or ABINIT gives the forces and stresses, and our own scripts fit the constants to them. Outside our DFT code they also relax the atoms, and they correct VASP's stress for its cutoff."}, "notes": ["Our DFT code strained the relaxed crystal, in revPBE+D3."], "caution": "Some of these results are doubtful; see the notes after them.", "values": {"bulk_modulus_in_GPa": 26, "shear_modulus_in_GPa": 11, "Young's_modulus_in_GPa": 29}, "structure": {"cell": {"a": 3.561, "b": 5.488, "c": 5.598}, "sites": [["Na", "2a", 0, 0, 0], ["N", "2a", 0, 0, 0.463], ["O", "4d", 0, 0.1943, 0.5863]], "relaxed_in": "revPBE+D3", "starting_structure": "a measured one from the Crystallography Open Database"}, "notes_on_the_results": {"notes": ["Elastic constants in GPa (atoms relaxed under strains of about 1%, x along a and y in the plane of a and b): C₁₁ = 30.7, C₁₂ = 19.9, C₁₃ = 9.5, C₂₂ = 66.9, C₂₃ = 13.8, C₃₃ = 62.7, C₄₄ = 13.4, C₅₅ = 4.6, C₆₆ = 8.6.", "A polycrystal, by Hill's mean: bulk modulus 25.6 GPa, shear modulus 11.2 GPa, Young's modulus 29.4 GPa, Poisson's ratio 0.31. The crystal is so anisotropic that the mean is only a rough guide, since Reuss's and Voigt's bounds put the shear modulus between 9.3 and 13.1 GPa."]}, "run_times": {"this_calculation": ["Our DFT code, revPBE+D3 relaxation in a fixed cell for the elastic constants, 7 runs (4 atoms, 320 k-points): from 3 s (2 steps) to 10 s (5 steps) on 4 vCPUs (AMD EPYC), summing to 51 s."]}}